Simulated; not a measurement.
{"formula": "K3PaV2S6", "space_group": "C2/m", "property": "band gap", "method": {"name": "HSE06, without phonons or spin–orbit coupling, but for the values that name the coupling", "program": "dft", "known_error": "In our tests on 44 magnetic insulators of 3d metals, HSE06 missed the measured gap, mostly an edge of absorption, by 0.7 eV on average, and was usually too wide."}, "notes": ["HSE06 can open a false gap in a magnetic chalcogenide, pnictide or intermetallic compound of V, Cr, Fe, Co or Ni that is really a metal, or make a real gap far too wide: in one of our tests three times the measured one.", "That is with the moments along c, and is only an estimate, since a magnet's band edges may be other states in the two methods.", "Coordinates of k are in the reciprocal axes of the conventional cell.", "The remaining notes are on the crystal's structure and ground state.", "Few compounds of Pa have been made, so a missing competing phase is likelier than usual.", "r²SCAN can choose the wrong magnetic order, or give one to a crystal that really has none."], "structure": {"cell": {"a": 6.544, "b": 11.336, "c": 7.657, "beta": 106.56}, "sites": [["K", "2a", 0, 0, 0], ["K", "4g", 0, 0.3337, 0], ["Pa", "2d", 0, 0.5, 0.5], ["V", "4h", 0, 0.1667, 0.5], ["S", "4i", 0.2199, 0, 0.6935], ["S", "8j", 0.2369, 0.3277, 0.6937]], "relaxed_in": "r²SCAN", "starting_structure": "a calculated one from the Alexandria database"}, "values": {"band_gap_eV": 2.43, "gap_type": "indirect, but nearly direct", "valence_top_at": "zone-boundary point k = (0, 1, 0)", "conduction_bottom_at": "zone-boundary point k = (0, 1, 0.5)", "least_direct_gap_eV": 2.45, "least_direct_gap_at": "zone-boundary point k = (0, 1, 0.5)", "band_gap_with_spin_orbit_eV": 2.28}, "ground_state": {"method": "r²SCAN", "program": "dft", "energy_above_hull_meV_per_atom": 11, "band_gap_eV": 1.12, "band_gap_with_spin_orbit_eV": 0.96, "magnetic_order": "antiferromagnetic"}, "notes_on_the_results": {"notes": ["The gap with spin–orbit coupling is HSE06's, less the 0.15 eV that the coupling takes from the gap in r²SCAN on this structure."]}, "run_times": {"this_property": ["HSE06 single point with band energies (12 atoms, 30 k-points, bands at 7 k-points, spin-polarised): 5.4 min on 16 vCPUs (Intel Xeon)."]}}